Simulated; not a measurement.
{"series": "P (in place of Mo) paired with another guest in Mo", "what_changes": "the other guest", "about": "These values are gathered from the members' own records, and the series may have further members that aren't given here. A pair of members is compared in the methods that have both. The methods disagree on it if two put it in opposite orders, each by more than any stated margin, and it's otherwise too close to tell if one is within that margin. Signs are counted likewise. A percentage is null where the mean size is within the margin. Agreement between methods doesn't show that they're right.", "quantities": [{"quantity": "the greatest binding energy among the forms calculated, positive where the two attract, in eV", "methods_and_checks": ["Plane-wave PAW DFT in VASP 6.6.1, at 0 K and with no zero-point energy, in one periodic supercell of the ideal crystal. The learned potential PET-MAD proposed starts, and r²SCAN relaxed them. PBEsol and RPBE are single points on those structures, scaled to each one's own volume, and might themselves prefer others. All three share r²SCAN's corrections for a denser k-mesh and for elastic images. Against five measured pairs of substitutional metals in Cu and Ag, r²SCAN's mean error is 0.03 eV (29%), and it missed our mark on their differences, so close members may be out of order. It binds six measured pairs with interstitial guests in Nb and Ta 8 to 80% too weakly, which met our mark for two interstitials, and missed it for an interstitial with a substitutional guest. Compounds haven't been checked. In three tests in Al and Cu, a larger cell moved r²SCAN's values by 0.001 to 0.08 eV (2 to 60%)."], "members": [{"member": "Al (in place of Mo)", "note": "r²SCAN's are 5.22 Å apart. Its own record lists doubts.", "r²SCAN": 0.027, "PBEsol": 0.031, "RPBE": 0.023}, {"member": "C (between the sites)", "note": "r²SCAN's are 1.76 Å apart. Its own record lists doubts.", "r²SCAN": 0.909, "PBEsol": 0.885, "RPBE": 0.801}, {"member": "Cu (in place of Mo)", "note": "r²SCAN's are 3.29 Å apart. Its own record lists doubts.", "r²SCAN": 0.14, "PBEsol": 0.157, "RPBE": 0.133}, {"member": "H (between the sites)", "note": "r²SCAN's are 2.91 Å apart. Its own record lists doubts.", "r²SCAN": 0.055, "PBEsol": 0.06, "RPBE": 0.063}, {"member": "N (between the sites)", "note": "r²SCAN's are 1.73 Å apart. Its own record lists doubts.", "r²SCAN": 0.705, "PBEsol": 0.674, "RPBE": 0.609}, {"member": "O (between the sites)", "note": "r²SCAN's are 1.81 Å apart. Its own record lists doubts.", "r²SCAN": 0.772, "PBEsol": 0.773, "RPBE": 0.746}, {"member": "Ti (in place of Mo)", "note": "r²SCAN's are 3.03 Å apart.", "r²SCAN": 0.016, "PBEsol": 0.019, "RPBE": 0.013}], "agreement": {"margin": 0.02, "all methods": {"on_each_member's_sign": {"agree": 6, "disagree": 0, "too_close_to_tell": 1}, "on_each_pair's_order": {"agree": 20, "disagree": 0, "too_close_to_tell": 1}}, "PBEsol against r²SCAN": {"on_each_member's_sign": {"agree": 6, "disagree": 0, "too_close_to_tell": 1}, "on_each_pair's_order": {"agree": 20, "disagree": 0, "too_close_to_tell": 1}, "mean_difference": -0.00357, "mean_absolute_difference_as_percent_of_the_mean_size": 3.2, "mean_absolute_difference_in_changes_between_members_as_percent_of_their_mean_size": 4.3}, "RPBE against r²SCAN": {"on_each_member's_sign": {"agree": 6, "disagree": 0, "too_close_to_tell": 1}, "on_each_pair's_order": {"agree": 20, "disagree": 0, "too_close_to_tell": 1}, "mean_difference": -0.0337, "mean_absolute_difference_as_percent_of_the_mean_size": 9.6, "mean_absolute_difference_in_changes_between_members_as_percent_of_their_mean_size": 11.5}}}, {"quantity": "the binding energy of the closest form calculated (r²SCAN's lowest of any within 0.15 Å of the least distance), positive where the two attract, in eV", "methods_and_checks": ["Plane-wave PAW DFT in VASP 6.6.1, at 0 K and with no zero-point energy, in one periodic supercell of the ideal crystal. The learned potential PET-MAD proposed starts, and r²SCAN relaxed them. PBEsol and RPBE are single points on those structures, scaled to each one's own volume, and might themselves prefer others. All three share r²SCAN's corrections for a denser k-mesh and for elastic images. Against five measured pairs of substitutional metals in Cu and Ag, r²SCAN's mean error is 0.03 eV (29%), and it missed our mark on their differences, so close members may be out of order. It binds six measured pairs with interstitial guests in Nb and Ta 8 to 80% too weakly, which met our mark for two interstitials, and missed it for an interstitial with a substitutional guest. Compounds haven't been checked. In three tests in Al and Cu, a larger cell moved r²SCAN's values by 0.001 to 0.08 eV (2 to 60%)."], "members": [{"member": "Al (in place of Mo)", "note": "r²SCAN's are 2.90 Å apart. Its own record lists doubts.", "r²SCAN": -0.423, "PBEsol": -0.398, "RPBE": -0.376}, {"member": "C (between the sites)", "note": "r²SCAN's are 1.76 Å apart. Its own record lists doubts.", "r²SCAN": 0.909, "PBEsol": 0.885, "RPBE": 0.801}, {"member": "Cu (in place of Mo)", "note": "r²SCAN's are 2.64 Å apart. Its own record lists doubts.", "r²SCAN": -0.036, "PBEsol": -0.059, "RPBE": -0.052}, {"member": "H (between the sites)", "note": "r²SCAN's are 2.08 Å apart. Its own record lists doubts.", "r²SCAN": -0.122, "PBEsol": -0.086, "RPBE": -0.066}, {"member": "N (between the sites)", "note": "r²SCAN's are 1.73 Å apart. Its own record lists doubts.", "r²SCAN": 0.705, "PBEsol": 0.674, "RPBE": 0.609}, {"member": "O (between the sites)", "note": "r²SCAN's are 1.81 Å apart. Its own record lists doubts.", "r²SCAN": 0.772, "PBEsol": 0.773, "RPBE": 0.746}, {"member": "Ti (in place of Mo)", "note": "r²SCAN's are 2.73 Å apart.", "r²SCAN": -0.108, "PBEsol": -0.118, "RPBE": -0.112}], "agreement": {"margin": 0.02, "all methods": {"on_each_member's_sign": {"agree": 7, "disagree": 0}, "on_each_pair's_order": {"agree": 19, "disagree": 0, "too_close_to_tell": 2}}, "PBEsol against r²SCAN": {"on_each_member's_sign": {"agree": 7, "disagree": 0}, "on_each_pair's_order": {"agree": 20, "disagree": 0, "too_close_to_tell": 1}, "mean_difference": -0.00371, "mean_absolute_difference_as_percent_of_the_mean_size": 4.9, "mean_absolute_difference_in_changes_between_members_as_percent_of_their_mean_size": 4.9}, "RPBE against r²SCAN": {"on_each_member's_sign": {"agree": 7, "disagree": 0}, "on_each_pair's_order": {"agree": 19, "disagree": 0, "too_close_to_tell": 2}, "mean_difference": -0.021, "mean_absolute_difference_as_percent_of_the_mean_size": 11.5, "mean_absolute_difference_in_changes_between_members_as_percent_of_their_mean_size": 12.1}}}]}